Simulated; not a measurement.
{"formula": "GaTaO4", "space_group": "P2/c", "property": "barrier to an ion's migration", "of": {"ion": "O", "charge": -2, "mechanism": "vacancy", "path": "the easiest"}, "method": {"name": "HSE06 in a supercell, on paths from nudged elastic bands in the learned potential PET-OMat", "program": "The DFT code, with UPET 0.3.1 and ASE 3.30 for the paths", "known_error": "In our tests on 21 barriers of charged defects in insulators, nearly all of them vacancies, HSE06 missed the measured one by 0.16 eV on average and was too low in 17, where r²SCAN missed by 0.13 eV."}, "notes": ["The barrier is the least energy, above the lowest form of one isolated vacancy, at which the hops that were found join into an endless path. The energy to make the vacancy, its binding to other defects, and zero-point motion are left out.", "The potential's own values come from structures that the learned potential PET-OMat relaxed and DFT didn't. The potential was trained on PBE, and has no notion of charge.", "HSE06 samples the supercell's whole zone with one special k-point.", "Within one search, any second potential only recalculates the energies, with no atom moved, and its figures aren't given here.", "An element's sites are numbered in the order in which the structure lists them.", "The search follows a limited number of forms and hops, and can miss a lower path.", "Fixed settings of the search for hops, unless a run says otherwise: BFGS relaxes the defect's forms to 0.015 eV/Å or for 150 steps, whichever comes first. A band starts with 5 to 9 images between its ends, and has springs of 1 eV/Å² and the improved tangent. FIRE moves it to 0.3 eV/Å or for 25 steps, and then, with its top image climbing and looser limits for the others, to 0.04 eV/Å or for 80 steps. A band that passes a resting place is split there. A top image that hasn't settled is then moved on its own, by BFGS. A hop is given up if its ends relax to other places, if over 0.12 eV/Å is left on its top image, or if an atom jumps over 2.2 Å between images. In a larger cell BFGS relaxes each form and saddle to 0.01 eV/Å or for 110 steps, with a saddle kept from moving along its band. Any band still running 120 minutes into the search is stopped, and so is any relaxation at 180 minutes.", "Fixed settings of DFT's correction of a hop: it takes up to 10 quasi-Newton steps, which start from the potential's force constants and move no atom over 0.2 Å. They end once the next is predicted to change the energy by under 0.02 eV, or 0.06 after the last that is allowed, and that change is added. A saddle whose first forces reach 0.15 eV/Å (rms) is also tested by a step off it, if any step is left. HSE06 takes its own such steps after the semilocal functional's, from that one's geometry and force constants wherever it has settled the cell.", "The values leave out spin–orbit coupling.", "The remaining notes are on the crystal's structure and ground state.", "In a wide-gap oxide of Ti, V, Nb, Ta, Mo or W, the gap in r²SCAN is typically 0 to 15% below the measured edge of absorption, by our tests."], "caution": "Some of these results are doubtful; see the notes after them.", "structure": {"cell": {"a": 4.595, "b": 5.574, "c": 4.966, "beta": 90.53}, "sites": [["Ga", "2e", 0, 0.1617, 0.25], ["Ta", "2f", 0.5, 0.6797, 0.25], ["O", "4g", 0.229, 0.1139, 0.9206], ["O", "4g", 0.2718, 0.386, 0.4194]], "relaxed_in": "r²SCAN", "starting_structure": "a calculated one from the Materials Cloud three-dimensional crystals database, as copied in the data set Massive Atomic Diversity"}, "values": {"barrier_eV": 1.34, "path_crosses_the_crystal": "along c", "hops_calculated_in_DFT": [{"between": "O2 and O2", "length_Å": 2.57, "saddle_above_the_lowest_form_eV": 0.45}, {"between": "O1 and O1", "length_Å": 2.79, "direction": "along ⟨012⟩", "saddle_above_the_lowest_form_eV": 1.34}, {"between": "O1 and O1", "length_Å": 2.9, "saddle_above_the_lowest_form_eV": 1.36}, {"between": "O1 and O2", "length_Å": 2.79, "direction": "in the ab plane", "saddle_above_the_lowest_form_eV": 1.62}, {"between": "O1 and O2", "length_Å": 2.92, "saddle_above_the_lowest_form_eV": 1.66}, {"between": "O2 and O2", "length_Å": 2.79, "direction": "along ⟨012⟩", "saddle_above_the_lowest_form_eV": 1.72}, {"between": "O2 and O2", "length_Å": 2.7, "direction": "in the ac plane", "saddle_above_the_lowest_form_eV": 1.82}, {"between": "O1 and O2", "length_Å": 2.86, "saddle_above_the_lowest_form_eV": 1.83}, {"between": "O1 and O1", "length_Å": 2.69, "direction": "in the ac plane", "saddle_above_the_lowest_form_eV": 1.88}, {"between": "O1 and O1", "length_Å": 3.03, "direction": "in the ac plane", "saddle_above_the_lowest_form_eV": 1.91}, {"between": "O1 and O2", "length_Å": 2.79, "direction": "in the ab plane", "saddle_above_the_lowest_form_eV": 1.95}, {"between": "O1 and O1", "length_Å": 2.59, "saddle_above_the_lowest_form_eV": 1.96}, {"between": "O1 and O2", "length_Å": 2.91, "saddle_above_the_lowest_form_eV": 2.22}, {"between": "O1 and O2", "length_Å": 2.87, "saddle_above_the_lowest_form_eV": 2.24}], "energy_above_the_lowest_form_eV": {"O1": 0.0, "O2": 0.21}, "neighbours_of_the_moving_ion": {"at_the_limiting_saddle": "1 Ga at 1.88 Å and 1 Ta at 2.07 Å", "nearest_other_atom_there": "Ga at 2.32 Å", "nearest_Ga_there_had_they_not_moved": "1.75 Å", "nearest_Ga_when_it_is_on_its_lattice_site": "2 at 1.97 to 2.04 Å"}, "by_the_learned_potential_alone": {"barrier_without_size_correction_eV": 1.86, "energies_along_the_limiting_hop_without_size_correction_eV": [0.29, 0.73, 1.3, 1.86, 1.37, 0.54, 0.29], "limiting_hop_bows_by_Å": 0.2}}, "ground_state": {"method": "r²SCAN", "program": "dft", "energy_above_hull_meV_per_atom": 0, "magnetic_order": "none"}, "notes_on_the_results": {"notes": ["The supercell has 48 atoms and repeats every 8.7 Å, with the crystal's lattice held. The vacancy is made by removing O²⁻, against a uniform background charge, so no polaron goes with it. The lattice is r²SCAN's, and HSE06's own could give another barrier. PET-MAD was tried first, but didn't reach the saddle of a hop that might decide the barrier. The potential has no notion of charge, so its own energies may be those of another charge.", "As the potential relaxes it in this supercell, without DFT, the vacancy is lowest at O2. It is 0.29 eV higher at O1. As DFT relaxed O2, an atom moved 1.0 Å, so its energy may be another form's. As DFT relaxed O1, an atom moved 0.9 Å, so its energy may be another form's.", "The barrier isn't corrected for the strain between the defect and its periodic copies, which is often worth 0.1 eV. The potential's correction, from a cell of 288 atoms (14.9 Å), wasn't applied, since the potential is too far from HSE06 here. By a sum over point charges, the charge's interaction with its copies makes the barrier too high by about 0.8 eV divided by the static permittivity, which wasn't calculated.", "For comparison, r²SCAN by the DFT code puts the limiting saddle 1.31 eV above the same form of the vacancy, in the same supercell, where HSE06 has 1.34.", "On the vacancy as r²SCAN had relaxed it, HSE06 found forces of 0.17 eV/Å (rms), and took 1 step, which moved atoms by up to 0.02 Å. On the saddle as r²SCAN had relaxed it, HSE06 found forces of 0.16 eV/Å (rms), and took 1 step, which moved atoms by up to 0.04 Å.", "HSE06's barrier was sought only for the easiest path. In the semilocal functional, the easiest path takes 1.31 eV, and joining hops into one network in all three directions takes 1.83 eV, by a calculation that rests partly on structures which only the potential PET-MAD relaxed."]}, "run_times": {"this_property": ["HSE06 single point, 45 runs: from 8 s (12 atoms, 36 k-points) to 21 s (47 atoms, 1 k-point, charged cell) on 16 vCPUs (AMD EPYC), summing to 13 min.", "r²SCAN single point, 108 runs: from 4 s (12 atoms, 36 k-points) to 12 s (47 atoms, 1 k-point, charged cell) on 4 vCPUs (AMD EPYC), summing to 16 min.", "The learned potential PET-MAD, relaxations and nudged elastic bands for a vacancy's hops (47 atoms, at least 14 paths, minima and saddles relaxed again with 287 atoms): 29 min on 16 vCPUs (AMD EPYC).", "The learned potential PET-OMat, relaxations and nudged elastic bands for a vacancy's hops (47 atoms, at least 15 paths, minima and saddles relaxed again with 287 atoms): 27 min on 16 vCPUs (AMD EPYC).", "The learned potential PET-OMat, finite-difference Hessian to precondition DFT's steps, 16 runs (47 atoms): 21 to 27 s each on 4 vCPUs (AMD EPYC), summing to 6.4 min.", "Together these used 20 vCPU-hours."]}}